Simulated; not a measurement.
{"formula": "Ti2ZnB2", "space_group": "Cmmm", "property": "orbital make-up of the electronic states", "method": {"name": "r²SCAN, with Löwdin's projections of the states", "program": "our DFT code", "known_error": "In our tests on 61 crystals, our DFT code and VASP agreed within 0.05 eV on a centre and 1 point on a share nine times in ten, but another choice of orbitals often changes a share by 10 to 60% of itself, and typically moves a centre by 0.1 eV, or by 0.3 for an early metal's d and 0.7 for a metal's p."}, "notes": ["Our DFT code projects the states on free atoms' orbitals, made orthogonal by Löwdin's method, and our own script averages over energy, so counts and shares are approximate.", "A shell's centre is the mean energy of the middle 80% of its filled states, over all its element's atoms, and its marks are the means around their 10% and 90% points. Its count includes its share of the bonds, so a formally empty shell has one too.", "In our tests against measurement (in arXiv:1505.05245 and arXiv:2007.11150), r²SCAN put the d states of Zn and Cd 1.6 to 3.2 eV too high.", "Energies are from the Fermi level, and states are counted down to −17 eV. A shell may have gaps between its marks, so its centre is a mean and needn't be a level. Weight in a distant band can pull a mark far out, and the centre too.", "Densities of states are of both spins, and are converged to about 5%, except beside narrow peaks and in dips. Those at the Fermi level are averaged over about 0.1 eV, so beside a steep edge they take in its tail.", "The rest of the states lies in shells that aren't named, such as most elements' outer s, or in no orbital, as between the atoms. Most metals' empty p shells aren't projected on, so their neighbours' counts and shares take in part of that weight."], "values": {"filled_shells": {"Ti 3d": {"electrons_per_atom": 3.0, "centre_eV": -2.05, "lower_mark_eV": -6.1, "upper_mark_eV": -0.4}, "Zn 3d": {"electrons_per_atom": 9.9, "centre_eV": -7.33, "lower_mark_eV": -7.6, "upper_mark_eV": -7.0}, "B 2p": {"electrons_per_atom": 2.7, "centre_eV": -4.09, "lower_mark_eV": -8.4, "upper_mark_eV": -1.4}}, "states_at_the_fermi_level_per_eV_per_atom": 0.28, "mean_states_per_eV_per_atom_in_ranges_from_the_fermi_level": {"−1.5 to 0 eV": 0.51, "−0.3 to 0 eV": 0.38, "0 to 0.3 eV": 0.22, "0 to 1.5 eV": 0.44}, "shares_at_the_fermi_level_percent": {"Ti 3d": 80, "B 2p": 12, "Zn 3d": 1, "the rest": 8}, "states_at_the_fermi_level_per_eV_per_atom_of_its_element": {"Ti 3d": 0.57, "Zn 3d": 0.015, "B 2p": 0.082}}, "structure": {"cell": {"a": 3.024, "b": 11.325, "c": 3.249}, "sites": [["Ti", "4i", 0, 0.1414, 0], ["Zn", "2c", 0.5, 0, 0.5], ["B", "4j", 0, 0.2877, 0.5]], "relaxed_in": "r²SCAN", "starting_structure": "a calculated one, made by putting other elements into a structure from the Materials Project or the Crystallography Open Database and relaxing it with the learned potential PET-OMat"}, "ground_state": {"method": "r²SCAN", "program": "our DFT code", "energy_above_hull_meV_per_atom": 8, "magnetic_order": "none"}, "notes_on_the_results": {"notes": ["Within 1.5 eV of the Fermi level the density of states, per eV and atom and averaged over about 0.1 eV, is highest (0.89) at +1.45 eV. Within 1.5 eV of the Fermi level it is lowest (0.20) at +0.30 eV."]}, "run_times": {"this_property": ["Our DFT code, r²SCAN single point with density of states (5 atoms, 1,584 k-points, 9,680-point k-mesh for the density of states): 16 s on 16 vCPUs (AMD EPYC)."]}}